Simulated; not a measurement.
{"material": "amorphous W₆₈Ta₂₁Si₁₁", "family": "amorphous metals", "design": {"base": "W", "second": "Si", "second_percent": 11, "third": "Ta", "third_percent": 21, "fourth": null, "fourth_percent": 0}, "nominal_atomic_percent": {"Si": 11.0, "Ta": 21.0, "W": 68.0}, "method": "One cell of this glass, which learned potentials quenched from the melt and DFT then relaxed. One cell's values scatter about the glass's. So fast a quench leaves more disorder than a real glass has, and the composition may really crystallise or unmix. VASP then calculated the cells in r²SCAN at one k-point, without spin. A cell counts as relaxed if no force is over 0.15 eV/Å. For the moduli, our DFT code relaxed the atoms of this cell further, to a tolerance of 0.01 eV/Å, in r²SCAN at one k-point, at VASP's volume and with spin treated as in VASP. No atom moved by more than 0.03 Å. Our DFT code then relaxed the atoms again under each of six strains, at ±1%. A cell gives no moduli if an atom then moves by over 0.15 Å. One k-point is coarse for a metal, so a finer mesh could move the moduli either way. The moduli are Voigt's averages, an upper bound. Neighbours are counted within the mean of their solid-angle shells, and their means are over the atoms. The mean bond length averages each kind of bond's median. The formation energy is from the elements' crystals and molecules, whose runs had their own cutoff and k-meshes, with no correction.", "check_against_measurements": {"summary": "Against measurements on amorphous metals, this method's mean error, and its root-mean-square error in a change, were: density 3% high and 9% (31 cases); Young's modulus 9% low and 17% (58 cases, and 2 with no value). Over amorphous materials of all sorts, they were 1% high and 2% for 50 bond lengths, and 1% high and 13% for 53 coordination numbers. No formation energy or thermal conductivity was compared. Magnetisations were compared almost only for alloys rich in Fe, Co and Ni. The spins start parallel, so a dilute alloy can keep a moment here and really be no ferromagnet, as Co₄₅Y₅₅ did, with 0.12 T. Moduli for which DFT relaxed the atoms under strain, as here, weren't compared with measurements. In those that were, a learned potential proposed how the atoms shift, which relaxes them less fully, and so gives stiffer values. So this record's method is probably further below measured moduli, on average, than that comparison shows.", "properties": {"density": {"bar": "missed, with an error in a change of 9%, against a bar of 5.5% and 80% for predicting no change", "least_change_taken_as_resolved": "10%"}, "Young's modulus": {"bar": "unchecked", "least_change_taken_as_resolved": "22%"}}}, "atoms_in_the_cell": {"Si": 11, "Ta": 20, "W": 66}, "density_g_per_cm3": 16.717, "youngs_modulus_gpa": 177.754, "mean_coordination": 12.515, "mean_bond_length_angstrom": 2.869, "formation_energy_ev_per_atom": 0.23, "bulk_modulus_gpa": 251.472, "shear_modulus_gpa": 64.302, "failures": [], "structure_from_the_learned_potential": {"cubic_cell_side_angstrom": 11.688, "positions_angstrom": {"Si": [[0.191, 8.692, 6.745], [9.751, 0.131, 7.542], [10.653, 6.562, 1.895], [1.474, 0.968, 0.408], [5.076, 2.464, 0.812], [1.497, 0.838, 4.273], [8.449, 5.534, 10.69], [6.951, 10.242, 5.651], [6.012, 8.184, 6.547], [4.326, 10.555, 1.626], [5.127, 5.055, 8.022]], "Ta": [[8.087, 7.996, 5.067], [6.274, 8.792, 1.5], [1.048, 7.79, 2.686], [3.412, 6.692, 9.415], [3.879, 0.67, 11.13], [9.319, 5.254, 5.84], [2.837, 10.369, 3.751], [7.098, 3.549, 6.688], [0.099, 10.36, 3.446], [3.056, 1.453, 6.177], [2.181, 8.183, 5.18], [6.066, 6.581, 10.675], [3.499, 1.155, 2.535], [1.327, 10.746, 10.14], [0.381, 3.27, 5.797], [4.058, 9.372, 10.941], [7.057, 1.689, 2.461], [10.938, 5.722, 11.187], [6.275, 5.971, 5.325], [10.972, 7.288, 4.763]], "W": [[10.95, 0.795, 5.388], [2.599, 4.149, 7.826], [10.865, 9.95, 8.673], [6.43, 11.412, 0.602], [1.357, 10.798, 6.28], [7.085, 3.852, 3.916], [0.088, 2.086, 2.616], [9.792, 7.666, 7.337], [1.787, 4.952, 10.627], [8.436, 7.092, 0.824], [4.844, 2.324, 8.352], [1.884, 10.261, 1.107], [3.588, 8.09, 2.003], [0.773, 1.229, 7.716], [1.833, 7.647, 11.57], [7.694, 10.398, 3.33], [11.048, 11.425, 0.672], [0.106, 3.758, 8.928], [2.421, 3.257, 3.886], [9.473, 2.937, 4.347], [9.644, 0.356, 2.988], [5.74, 0.315, 6.892], [7.794, 1.43, 8.364], [4.03, 5.851, 0.586], [9.688, 8.722, 2.838], [8.013, 0.949, 5.37], [6.681, 1.916, 10.805], [0.218, 7.598, 9.445], [10.935, 1.039, 9.892], [7.029, 4.096, 9.324], [7.0, 9.111, 10.521], [9.752, 5.329, 8.554], [9.339, 3.205, 10.3], [5.399, 11.344, 3.979], [9.069, 1.554, 0.601], [2.657, 3.137, 0.789], [8.619, 5.934, 3.297], [11.098, 8.683, 0.33], [9.82, 10.124, 5.578], [7.93, 9.852, 7.91], [7.384, 6.689, 8.051], [9.497, 4.105, 1.518], [9.229, 7.993, 10.007], [9.837, 2.674, 7.295], [4.085, 9.941, 6.195], [4.276, 4.201, 5.723], [3.837, 6.802, 6.688], [11.343, 4.668, 3.421], [0.892, 6.216, 7.387], [5.236, 8.547, 4.188], [1.785, 5.307, 1.888], [0.01, 3.048, 0.065], [1.62, 5.518, 5.054], [6.065, 6.267, 2.334], [8.788, 10.02, 0.732], [2.275, 8.867, 8.204], [2.071, 2.119, 9.78], [5.275, 2.07, 4.774], [8.673, 11.332, 10.177], [3.739, 6.137, 3.748], [6.932, 4.234, 0.717], [5.126, 8.887, 8.641], [4.421, 3.971, 10.362], [4.71, 3.917, 2.711], [3.451, 11.407, 8.472], [5.925, 11.39, 9.48]]}}, "structure_relaxed_by_dft": {"cubic_cell_side_angstrom": 11.685, "positions_angstrom": {"Si": [[0.22, 8.757, 6.625], [9.732, 0.151, 7.588], [10.751, 6.545, 1.826], [1.369, 0.99, 0.357], [5.099, 2.271, 0.801], [1.534, 0.931, 4.482], [8.387, 5.546, 10.743], [6.905, 10.29, 5.622], [6.066, 8.223, 6.609], [4.242, 10.573, 1.604], [5.142, 5.043, 8.052]], "Ta": [[8.146, 7.958, 5.069], [6.071, 8.746, 1.293], [1.046, 7.907, 2.72], [3.364, 6.649, 9.488], [3.802, 0.559, 11.097], [9.348, 5.198, 5.858], [2.884, 10.434, 3.837], [7.11, 3.538, 6.675], [0.168, 10.31, 3.921], [3.13, 1.623, 6.328], [2.282, 8.18, 5.197], [6.041, 6.597, 10.691], [3.385, 1.136, 2.486], [1.218, 10.684, 10.205], [0.418, 3.242, 5.685], [3.9, 9.302, 10.965], [7.186, 1.685, 2.369], [10.879, 5.744, 11.117], [6.318, 5.939, 5.445], [11.021, 7.192, 4.797]], "W": [[10.901, 0.811, 5.408], [2.705, 4.2, 7.944], [10.874, 9.941, 8.615], [6.34, 11.38, 0.515], [1.563, 10.814, 6.474], [7.092, 3.942, 3.802], [0.044, 1.985, 2.653], [9.859, 7.678, 7.333], [1.738, 4.924, 10.641], [8.433, 7.186, 0.909], [4.828, 2.362, 8.536], [1.813, 10.291, 1.179], [3.562, 8.144, 2.13], [0.726, 1.283, 7.696], [1.724, 7.582, 11.662], [7.643, 10.135, 3.245], [11.034, 11.353, 0.857], [0.061, 3.793, 8.884], [2.482, 3.27, 3.835], [9.476, 2.903, 4.242], [9.6, 0.174, 3.028], [5.706, 0.685, 6.663], [7.762, 1.486, 8.301], [4.037, 5.987, 0.618], [9.899, 8.775, 2.795], [8.082, 0.892, 5.259], [6.712, 1.861, 10.764], [0.208, 7.613, 9.38], [10.985, 1.086, 9.975], [6.992, 4.052, 9.368], [6.969, 9.145, 10.395], [9.691, 5.336, 8.56], [9.334, 3.222, 10.298], [5.433, 11.338, 3.839], [9.07, 1.455, 0.475], [2.631, 3.147, 0.798], [8.738, 5.929, 3.318], [11.011, 8.696, 0.186], [9.703, 10.096, 5.617], [7.914, 9.713, 7.846], [7.393, 6.635, 8.045], [9.467, 4.143, 1.435], [9.161, 7.932, 9.976], [9.843, 2.675, 7.255], [4.25, 10.059, 6.316], [4.311, 4.137, 5.686], [3.875, 6.804, 6.713], [11.391, 4.571, 3.305], [0.9, 6.197, 7.368], [5.287, 8.516, 4.261], [1.796, 5.408, 1.88], [0.003, 3.131, 0.112], [1.675, 5.525, 5.028], [6.203, 6.449, 2.496], [8.678, 10.028, 0.732], [2.299, 8.8, 8.181], [2.028, 2.13, 9.787], [5.326, 2.096, 4.426], [8.67, 11.293, 10.092], [3.851, 6.087, 3.775], [6.868, 4.255, 0.709], [5.013, 8.736, 8.704], [4.411, 3.981, 10.578], [4.673, 3.956, 2.48], [3.423, 11.415, 8.517], [5.864, 11.362, 9.276]]}}, "run_times": ["tight r²SCAN relaxation in our DFT code, 6 runs (97 to 103 atoms): 40 to 116 s each on 16 vCPUs (AMD EPYC, Intel Xeon).", "r²SCAN relaxations in our DFT code at a strain of each sign, 31 runs (97 to 103 atoms): 52 to 222 s each on 16 vCPUs (AMD EPYC, Intel Xeon)."]}